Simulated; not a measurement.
{"formula": "AsTe", "space_group": "Fm-3m", "property": "Bader charges", "method": {"name": "r²SCAN+rVV10, with Bader's analysis of the density", "program": "our DFT code", "known_error": "In our tests on over 100 crystals, our DFT code's and VASP's mean charges of an element differed by 0.01 e in the median, and by about 0.3 e at most, in perchlorates, where our DFT code's match a calculation with all the electrons."}, "notes": ["A Bader charge is not an oxidation state: in a salt it's usually smaller, and in an alloy it also counts how the atoms share the space.", "Our own script averages the atoms' charges, and gives any maximum of the density on a bond between two like atoms of a non-metal or metalloid to those atoms.", "Electrons between the atoms, as in an electride, count as an atom's unless the density has a maximum there.", "The values leave out spin–orbit coupling.", "The remaining notes are on the crystal's structure and ground state.", "A real form can lie above another if it is made at high pressure or temperature. DFT can also misrank two forms, as r²SCAN puts rutile above anatase, and hcp Co above bcc."], "caution": "The crystal's structure or ground state is in some doubt; see the notes after the results.", "structure": {"cell": {"a": 5.875}, "sites": [["As", "4a", 0, 0, 0], ["Te", "4b", 0.5, 0.5, 0.5]], "relaxed_in": "r²SCAN+rVV10", "starting_structure": "a calculated one from the Materials Project"}, "values": {"mean_charges_e": {"As": -0.07, "Te": 0.07}, "mean_basin_volumes_Å3": {"As": 22.5, "Te": 28.2}}, "ground_state": {"method": "r²SCAN+rVV10", "program": "our DFT code", "energy_above_hull_meV_per_atom": 125, "magnetic_order": "none"}, "notes_on_the_results": {"notes": ["The remaining notes are on the crystal's structure and ground state.", "Another structure of this formula, one built by analogy with a form of SbTe, in space group P-3m1, whose strongest bonds, judged by their lengths, form layers, lies 88 meV per atom below the crystal."]}, "run_times": {"this_property": ["Our DFT code, r²SCAN+rVV10 single point with Bader charges (2 atoms, 16×16×16 k-mesh): 10 s on 4 vCPUs (Intel Xeon)."]}}